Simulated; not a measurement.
{"formula": "GaPaMoO6", "space_group": "P4_2nm", "property": "relaxed structure and formation energy", "method": {"name": "r²SCAN", "program": "dft", "known_error": "On compounds of Pa to Cm in our tests, with or without rVV10, it missed over 50 measured formation enthalpies by 0.07 to 0.08 eV per atom and 147 volumes by 2.2% on average. Its competing phases and elements may have used any of our builds. Put on one zero, their energies agreed within 0.13 meV per atom in nine of ten, but about one magnetic run in fifty ended in another state."}, "notes": ["A learned potential took the relaxation's first steps, and DFT finished it. No distortion of lower symmetry was looked for, except any that an order of spins or orbitals brings, so the crystal may be unstable against one.", "The values with spin–orbit coupling rest on a further run, with no atom moved. All the others leave it out. With Pa to Cm we haven't tested the coupling's effect on the formation energy against measurement, and it can differ much between functionals and between programs.", "The hull is built from a list of measured and predicted phases of these elements, in the same method. Most of those were relaxed by a learned potential and then loosely by DFT, which in a few left the potential's cell as it was.", "In our tests the cohesive energies of 22 transition metals missed by 0.4 eV per atom on average, and a compound carries its elements' errors in proportion.", "In our tests the cohesive energies of Th to Cm missed by up to 1 eV per atom.", "A label such as O1 counts that element's sites, in the structure's order.", "Our list of phases has no other structure of this formula, so none was compared.", "Few compounds of Pa have been made, so a missing competing phase is likelier than usual.", "Protactinium has no stable isotope, so this crystal is radioactive.", "Where empty 5f levels set the gap, that in r²SCAN can be far narrower than a hybrid functional's, and we haven't tested it against measurement."], "caution": "Some of these results are doubtful; see the notes after them.", "values": {"formation_energy_eV_per_atom": -2.62, "energy_above_hull_meV_per_atom": 159, "cohesive_energy_eV_per_atom": 6.16, "band_gap_eV": 0.48, "gap_is_direct": true, "least_direct_gap_eV": 0.48, "density_g_per_cm3": 7.51, "volume_Å3_per_atom": 12.11, "magnetic_order": "none", "formation_energy_with_spin_orbit_eV_per_atom": -2.631, "band_gap_with_spin_orbit_eV": 0.45, "least_direct_gap_with_spin_orbit_eV": 0.45, "dimensions_of_bonding": 3, "is_polar": true, "nearest_neighbours_Å": {"Mo–O": 1.91, "Ga–O": 1.92, "Pa–O": 2.13}, "neighbours": {"Ga": "6 O (2 at 1.92, 2 at 1.99 and 2 at 2.11 Å) [GaO₆ octahedron, angles 77 to 97°]", "Pa": "6 O (2 at 2.13, 2 at 2.17 and 2 at 2.30 Å) [PaO₆ octahedron, angles 79 to 98°]", "Mo": "6 O (2 at 1.91 and 4 at 2.07 Å) [MoO₆ octahedron, angles 74 to 98°]", "O1": "1 Ga at 1.99 Å, 1 Mo at 2.07 Å and 1 Pa at 2.13 Å", "O2": "1 Mo at 1.91 Å, 1 Ga at 2.11 Å and 1 Pa at 2.30 Å", "O3": "1 Ga at 1.92 Å, 1 Mo at 2.07 Å and 1 Pa at 2.17 Å"}, "shortest_distances_of_other_pairs_Å": {"Pa–Mo": 3.07, "Ga–Mo": 3.2, "Ga–Pa": 3.28}, "lowest_mixture_of_other_formulas": [{"formula": "Pa2O5", "space_group": "R-3m", "share_of_atoms": 0.389, "formation_energy_eV_per_atom": -3.848, "structure_is_from": "our own calculations"}, {"formula": "MoO2", "space_group": "P2_1/c", "share_of_atoms": 0.333, "formation_energy_eV_per_atom": -2.11, "structure_is_from": "the Materials Project"}, {"formula": "Ga2O3", "space_group": "C2/m", "share_of_atoms": 0.278, "formation_energy_eV_per_atom": -2.087, "structure_is_from": "the Materials Project"}], "energy_above_that_mixture_meV_per_atom": 159}, "structure": {"cell": {"a": 4.776, "c": 9.557}, "sites": [["Ga", "2a", 0, 0, 0], ["Pa", "2a", 0, 0, 0.3432], ["Mo", "2a", 0, 0, 0.6648], ["O", "4c", 0.1842, 0.1842, 0.8377], ["O", "4c", 0.2173, 0.2173, 0.1582], ["O", "4c", 0.2164, 0.2164, 0.5108]], "relaxed_in": "r²SCAN", "before_relaxation": {"source": "a calculated one from the Alexandria database", "space_group": "P4_2nm", "cell": {"a": 4.843, "c": 9.767}, "sites": [["Ga", "2a", 0, 0, 0], ["Pa", "2a", 0, 0, 0.3346], ["Mo", "2a", 0, 0, 0.6655], ["O", "4c", 0.1844, 0.1844, 0.8369], ["O", "4c", 0.2015, 0.2015, 0.1574], ["O", "4c", 0.2051, 0.2051, 0.5063]]}}, "notes_on_the_results": {"notes": ["With a gap as narrow as this crystal's, r²SCAN can put the wrong valley lowest, as it does in Ge.", "Through its 6 O, Ga shares edges with 1 Pa and 1 Mo, and corners with 4 Pa and 4 Mo. Through its 6 O, Pa shares edges with 1 Ga and 1 Mo, and corners with 4 Ga and 4 Mo. Through its 6 O, Mo shares edges with 1 Ga and 1 Pa, and corners with 4 Ga and 4 Pa.", "The formation energy is relative to α-Ga, tetragonal Pa, bcc Mo and O₂ molecules.", "No moments survive from a start with parallel spins. The first, coarse run had moments, which died in the relaxation.", "The band gap is direct, at A.", "Spin–orbit coupling changes the gap by at most a third, and on average narrows the direct gaps by under a third of the least one, so the bands are taken not to be inverted by it."]}, "run_times": {"relaxation_and_ground_state": ["The learned potential PET-MAD, first guess at the structure, which DFT may not use (18 atoms): 12 s on 4 vCPUs (Intel Xeon).", "r²SCAN single point, 4 runs (18 atoms): from 16 s (64 k-points) to 38 s (256 k-points) on 4 vCPUs, summing to 1.7 min.", "r²SCAN relaxation, 2 runs (18 atoms, 100 k-points, spin-polarised, 7 steps): 21 to 26 s each on 16 vCPUs (Intel Xeon).", "r²SCAN single point with band energies (18 atoms, 100 k-points, bands at 66 k-points): 14 s on 16 vCPUs (Intel Xeon).", "r²SCAN single point with band energies (18 atoms, 100 k-points, bands at 3 k-points): 21 s on 4 vCPUs (Intel Xeon).", "r²SCAN+SOC single point with band energies, 2 runs (18 atoms, 64 k-points): 17 s (with a search for the band edges over many further k-points) and 18 s (bands at 10 k-points) on 16 vCPUs.", "Together these used 35 vCPU-minutes."]}}